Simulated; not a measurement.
{"formula": "Y2Mo3O12", "space_group": "Pbcn", "property": "dielectric response", "method": {"name": "r²SCAN perturbation theory, at 0 K", "program": "dft", "known_error": "In our tests against measurements, in r²SCAN, electronic permittivities under 5, in transition metals' compounds, were typically 10% off (4 crystals), and static ones under 20 were 4% off (85, mostly measured at room temperature)."}, "notes": ["The indices and the reflectance, at normal incidence, hold well below the gap and above the vibrations, and the polarisability is by Clausius and Mossotti's relation. A single permittivity is a mean over directions, and the single index and the reflectance follow from the mean electronic permittivity. The principal indices are listed lowest first, and the birefringence is their spread.", "Tensors have x along a and y in the plane of a and b, and a Born tensor is that of the atom at its site's listed position, with a row for each direction of the field. An element's sites are numbered in the structure's order.", "The listed frequencies are harmonic, at Γ and transverse, with each degenerate set given once. Stability away from Γ wasn't calculated.", "The remaining notes are on the crystal's structure and ground state.", "A real form can lie above another if it is made at high pressure or temperature. DFT can also misrank two forms, as r²SCAN puts rutile above anatase, and hcp Co above bcc.", "In a wide-gap oxide of Ti, V, Nb, Ta, Mo or W, the gap in r²SCAN is typically 0 to 15% below the measured edge of absorption, by our tests."], "caution": "The crystal's structure or ground state is in some doubt; see the notes after the results.", "values": {"static_permittivity": 6.97, "electronic_permittivity": 2.78, "ionic_permittivity": 4.19, "refractive_index": 1.67, "principal_refractive_indices": [1.656, 1.671, 1.679], "birefringence": 0.023, "reflectance_below_the_gap": 0.063, "electronic_polarisability_Å3_per_formula_unit": 31.6, "static_permittivity_tensor": [[6.67, 0, 0], [0, 7.0, 0], [0, 0, 7.25]], "electronic_permittivity_tensor": [[2.74, 0, 0], [0, 2.82, 0], [0, 0, 2.79]], "born_charges_e": [{"site": "Y", "mean": 4.98, "tensor": [[4.87, 0.11, -0.49], [-0.08, 5.07, -0.07], [-0.31, 0.52, 5.01]]}, {"site": "Mo1", "mean": 3.92, "tensor": [[3.28, 0, 0.19], [0, 4.28, 0], [0.17, 0, 4.21]]}, {"site": "Mo2", "mean": 4.01, "tensor": [[4.18, -0.19, 0.59], [0.02, 3.96, 0.28], [0.1, 0.43, 3.88]]}, {"site": "O1", "mean": -1.73, "tensor": [[-3.19, -1.07, 0.64], [-1.14, -1.18, 0.24], [0.55, 0.23, -0.82]]}, {"site": "O2", "mean": -1.88, "tensor": [[-1.25, -0.77, -0.89], [-0.95, -1.89, -1.51], [-1.15, -1.55, -2.5]]}, {"site": "O3", "mean": -1.73, "tensor": [[-1.43, -0.93, 0.74], [-1.11, -2.15, 1.16], [0.86, 1.09, -1.6]]}, {"site": "O4", "mean": -1.86, "tensor": [[-0.7, -0.35, 0.18], [-0.2, -3.86, 1.05], [0.11, 1.08, -1.04]]}, {"site": "O5", "mean": -1.79, "tensor": [[-0.75, -0.15, -0.15], [-0.05, -0.97, -0.9], [0.04, -0.94, -3.65]]}, {"site": "O6", "mean": -1.96, "tensor": [[-3.36, 1.23, -1.47], [1.03, -1.13, 0.55], [-1.28, 0.63, -1.38]]}], "infrared_active_frequencies_cm-1": [40, 48, 56, 64, 67, 68, 74, 76, 78, 88, 92, 110, 112, 128, 130, 132, 138, 138, 145, 146, 170, 172, 179, 184, 190, 194, 197, 200, 218, 221, 223, 235, 236, 239, 286, 292, 293, 300, 300, 301, 306, 309, 312, 316, 317, 317, 327, 333, 334, 337, 342, 357, 363, 370, 374, 375, 827, 830, 831, 831, 834, 834, 834, 836, 838, 844, 844, 966, 971, 972, 973, 977, 990, 992], "permittivity_that_each_adds": [0.03, 0.12, 0.06, 0.01, 0.01, 0.01, 0.02, 0.0, 0.0, 0.09, 0.08, 0.04, 0.11, 0.0, 0.0, 0.07, 0.01, 0.19, 0.0, 0.11, 0.0, 0.01, 0.04, 0.01, 0.13, 0.04, 0.07, 0.12, 0.01, 0.02, 0.68, 0.01, 0.5, 0.47, 0.02, 0.03, 0.0, 0.0, 0.0, 0.0, 0.04, 0.0, 0.0, 0.01, 0.0, 0.0, 0.03, 0.01, 0.0, 0.01, 0.0, 0.0, 0.0, 0.0, 0.04, 0.0, 0.15, 0.01, 0.2, 0.28, 0.06, 0.14, 0.01, 0.02, 0.0, 0.01, 0.0, 0.0, 0.0, 0.0, 0.0, 0.0, 0.0, 0.0], "other_optical_frequencies_cm-1": [30, 35, 40, 42, 44, 44, 47, 49, 51, 58, 60, 61, 66, 67, 71, 74, 76, 76, 80, 80, 82, 85, 88, 90, 90, 90, 95, 98, 109, 110, 110, 112, 125, 129, 134, 140, 140, 169, 171, 185, 185, 187, 190, 193, 195, 202, 202, 206, 209, 209, 210, 222, 223, 223, 233, 236, 237, 238, 240, 285, 298, 300, 302, 302, 304, 304, 310, 310, 311, 311, 314, 316, 316, 318, 319, 319, 320, 321, 323, 325, 327, 328, 328, 329, 333, 337, 338, 342, 345, 345, 352, 354, 358, 364, 371, 375, 375, 829, 830, 830, 831, 832, 832, 833, 835, 836, 836, 838, 838, 838, 840, 841, 842, 843, 845, 948, 962, 967, 969, 973, 973, 973, 986, 986, 987, 989, 990], "highest_polar_longitudinal_frequency_cm-1": 992}, "measured": ["Measured on Y2(MoO4)3 (phase not stated): refractive index 2.031 (at 589 nm)."], "structure": {"cell": {"a": 13.981, "b": 10.019, "c": 10.128}, "sites": [["Y", "8d", 0.118, 0.2492, 0.0327], ["Mo", "4c", 0, 0.974, 0.25], ["Mo", "8d", 0.1434, 0.3924, 0.3838], ["O", "8d", 0.0329, 0.3214, 0.4286], ["O", "8d", 0.0606, 0.1273, 0.865], ["O", "8d", 0.0835, 0.0762, 0.1675], ["O", "8d", 0.1395, 0.4338, 0.9111], ["O", "8d", 0.1645, 0.361, 0.215], ["O", "8d", 0.2353, 0.3212, 0.4802]], "relaxed_in": "r²SCAN", "starting_structure": "a calculated one from the Materials Project"}, "ground_state": {"method": "r²SCAN", "program": "dft", "energy_above_hull_meV_per_atom": 8, "magnetic_order": "none"}, "notes_on_the_results": {"notes": ["Of the 4.19 that the ions add to the mean permittivity, 0.68 comes from the vibration at 223 cm⁻¹ (kinetic energy 57% Y, 30% O and 13% Mo), 0.50 from that at 236 cm⁻¹ (45% Y, 43% O and 13% Mo) and 0.47 from that at 239 cm⁻¹ (46% O, 40% Y and 14% Mo). The lowest vibration that adds 0.1 or more is at 48 cm⁻¹ (46% Mo, 37% O and 17% Y), and adds 0.12. The polar vibrations' mean frequency, weighted by what each adds and taken over inverse squares, is 152 cm⁻¹. That leaves out those under 48 cm⁻¹, which together add only 0.03.", "The lowest optical vibration's kinetic energy is 79% O and 19% Mo, and the highest one's 84% O and 15% Mo.", "The structure's symmetry forbids piezoelectricity.", "The remaining notes are on the crystal's structure and ground state.", "The crystal lies 8 meV per atom above another structure of this formula, one built by analogy with a form of Sm₂Mo₃O₁₂, in space group C2/c."]}, "run_times": {"this_property": ["r²SCAN DFPT Γ-point phonons, permittivity and Born charges with their ground state (68 atoms, 8 k-points, further k-points of its own for the field's response): 13 s on one H100 GPU."]}}